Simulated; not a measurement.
{"formula": "RbYSe2", "space_group": "P6_3/mmc", "property": "relaxed structure and formation energy", "method": {"name": "r²SCAN+rVV10", "program": "dft"}, "notes": ["A learned potential took the relaxation's first steps, and DFT finished it. No distortion of lower symmetry was looked for, except any that an order of spins or orbitals brings, so the crystal may be unstable against one.", "The hull is built from a list of measured and predicted phases of these elements, in the same method. Most of those were relaxed by a learned potential and then loosely by DFT, which in a few left the potential's cell as it was.", "In our tests the cohesive energies of 22 transition metals missed by 0.4 eV per atom on average, and a compound carries its elements' errors in proportion.", "The formation energy is relative to bcc Rb, hcp Y (ferromagnetic in r²SCAN+rVV10, unlike the real metal; the moments lower that metal by about 40 meV per Y atom) and trigonal Se.", "The gap in r²SCAN+rVV10 is typically 20 to 30% too narrow, by our tests."], "structure": {"cell": {"a": 4.195, "c": 15.813}, "sites": [["Rb", "2c", "1/3", "2/3", 0.25], ["Y", "2a", 0, 0, 0], ["Se", "4f", "1/3", "2/3", 0.5989]], "relaxed_in": "r²SCAN+rVV10", "before_relaxation": {"source": "a calculated one from the Alexandria database", "space_group": "P6_3/mmc", "cell": {"a": 4.239, "c": 16.016}, "sites": [["Rb", "2c", "1/3", "2/3", 0.25], ["Y", "2a", 0, 0, 0], ["Se", "4f", "1/3", "2/3", 0.598]]}}, "values": {"formation_energy_eV_per_atom": -2.041, "energy_above_hull_meV_per_atom": 0, "cohesive_energy_eV_per_atom": 4.69, "band_gap_eV": 2.33, "gap_is_direct": false, "least_direct_gap_eV": 3.07, "density_g_per_cm3": 4.58, "volume_Å3_per_atom": 30.13, "magnetic_order": "none", "dimensions_of_bonding": 3, "is_polar": false, "nearest_neighbours_Å": {"Y–Se": 2.88, "Rb–Se": 3.4}, "neighbours": {"Rb": "6 Se at 3.40 Å [RbSe₆ trigonal prism]", "Y": "6 Se at 2.88 Å [YSe₆ octahedron, angles 87 to 93°]", "Se": "3 Y at 2.88 Å and 3 Rb at 3.40 Å"}, "lowest_mixture_of_other_formulas": [{"formula": "RbY5Se8", "space_group": "C2/m", "share_of_atoms": 0.7, "formation_energy_eV_per_atom": -2.131, "structure_is_from": "Alexandria"}, {"formula": "Rb2Se", "space_group": "Pnma", "share_of_atoms": 0.3, "formation_energy_eV_per_atom": -1.264, "structure_is_by_analogy": true}], "energy_above_that_mixture_meV_per_atom": -171}, "notes_on_the_results": {"notes": ["Through its 6 Se, Y shares edges with 6 Y. That count leaves out Rb.", "The Rb₂Se in the mixture lies 3 meV per atom below a measured form, which is in space group Fm-3m (COD 1535077).", "Another structure of this formula, one built by analogy with a form of RbTbSe₂, in space group R-3m, lies 2 meV per atom below the crystal, which counts as a tie, and has nearly the same volume.", "The relaxed crystal is itself among the listed phases, one built by analogy with a form of RbYTe₂.", "No moments survive from a start with parallel spins.", "The band gap is indirect, from Γ to M. The least direct gap lies at M."], "on_the_method": {"known_error": "On compounds with a large volume per atom in our tests, it missed measured formation enthalpies by 0.06 eV per atom and volumes by 1.7% on average. Its competing phases and elements may have used any of our builds. Put on one zero, their energies agreed within 0.13 meV per atom in nine of ten, but about one magnetic run in fifty ended in another state."}}, "run_times": {"relaxation_and_ground_state": ["The learned potential PET-MAD, first guess at the structure, which DFT may not use (8 atoms): 11 s on 4 vCPUs (AMD EPYC).", "r²SCAN+rVV10 single point, 2 runs (8 atoms): 6 s (243 k-points) and 21 s (72 k-points, spin-polarised) on 4 vCPUs (Intel Xeon).", "r²SCAN+rVV10 relaxation (8 atoms, 72 k-points, 5 steps): 9 s on 4 vCPUs (Intel Xeon).", "r²SCAN+rVV10 single point with band energies, 2 runs (8 atoms, 72 k-points): 8 s (bands at 18 k-points) and 20 s (bands at 47 k-points) on 4 vCPUs (Intel Xeon).", "Together these used 5.0 vCPU-minutes."]}}